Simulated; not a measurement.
{"material": "amorphous ErLaO₃ on Si", "family": "amorphous insulators on silicon, germanium and other cubic channels", "design": {"channel": "Si", "host": "La", "guest": "Er", "share": 0.5, "nitrogen": 0}, "what": "one periodic stack of amorphous ErLaO₃ and Si(001), with two interfaces", "formula": "Er21La21O79Si88", "method": "A stack is periodic, with two abrupt interfaces on Si(001), and has no native oxide, interlayer, hydrogen or fixed charge. The insulator has just enough extra anions to take the electrons of the faces' cut bonds. The insulator was melted and quenched between the faces by the learned potential PET-MAD, with every mass set to 25 u, under restraints that keep the channel whole, its back bonds free of anions, the anions apart and the film unpolarised. Then r²SCAN relaxed it for up to about eight steps at one k-point, with the channel's inner planes held, and lined up the two sides by the potentials at their atoms. The insulator's edges are medians over 6 cells of the glass alone, which PET-MAD quenched and r²SCAN relaxed. They are from PBE0 with 1/ε∞ of exact exchange, in one snapshot of PET-MAD's zero-point and 300 K vibrations. The channel's edges are HSE06's at r²SCAN's lattice, with the valence edge raised as spin–orbit coupling raises r²SCAN's. The code is our DFT code, but for the channel's lattice and spin–orbit shift and the glass's ε∞, which are VASP's.", "check_against_measurements": {"summary": "This method failed its check, against internal photoemission from one group on 12 channels and photoemission from seven groups on silicon. Between channels, a change in the insulator's conduction edge over the channel's valence edge was 0.68 eV off (root mean square), where 0.5 was allowed and predicting no change gives 0.70. A change of insulator was 0.69 eV off for electrons, against 0.64, and 0.87 for holes, against 0.92. Without silica, both were about twice as far off as predicting no change. Against internal photoemission, the conduction edges of insulators other than silica lay 0.5 eV too low on silicon, on average, and 0.5 eV too high on germanium. Barriers for holes were 0.7 eV too high on average, and Al₂O₃'s and HfO₂'s on silicon 0.9 to 2.3 eV too high. Nine of the alloy channels weren't compared, SiGe among them. The channel's gap, which the barrier for electrons subtracts, is unchecked, as are the density, the permittivity and the bonds.", "properties": {}}, "known_limit": "Where our DFT code holds a lanthanide's 4f shell in the core, it uses pslibrary's PAW files with an added f projector. That projector was set by agreement with VASP, so a repeat in VASP isn't wholly independent.", "caveats": ["The potential feels no long-range field, and it sets where the ions near the interface end up, and so the interface's dipole. Melting eight pairs again in r²SCAN moved their mean barriers by up to 0.7 eV, and the standard errors leave that out.", "A stack has a gap if r²SCAN gives it over 0.3 eV at its one k-point. The others are averaged in, and the mean is unsound if they are the majority.", "The learned potential treated Er as Y. DFT has Er with its 4f shell in the core, so the edges leave out any 4f levels.", "By our own rule, a cell is partly crystallised if its cations' strongest Bragg peak is over half a perfect crystal's. Glassy ones have 0.15 to 0.4 of it, and some lie between.", "The hybrid's gaps of these glasses can miss those of real films by about 2 eV either way. Silica's is 9.9 eV against a measured 8.9 (Afanas'ev and Stesmans, 2000)."], "against_photoemission": "This very pair wasn't compared. In the check's AlLaO₃ on Si, the insulator's conduction edge over the channel's valence edge is within 0.1 eV of one group's measured value, and the barrier for holes is 0.36 eV above what follows from that group's gap of the insulator. In the check's LaLuO₃ on Si, the insulator's conduction edge over the channel's valence edge is 0.12 eV below one group's measured value, and the barrier for holes is 0.21 eV above what follows from that group's gap of the insulator. In the check's LaScO₃ on Si, the insulator's conduction edge over the channel's valence edge is 0.18 eV below one group's measured value, and the barrier for holes is within 0.1 eV of what follows from that group's gap of the insulator. This design may miss by another amount.", "this_stack": {"electron_barrier_ev": 1.799, "hole_barrier_ev": 2.356, "r2scan_gap_at_one_k_point_ev": 1.209}, "mean_of_all_stacks": {"electron_barrier_ev": 1.56, "hole_barrier_ev": 2.596, "percent_with_a_gap": 100.0}, "partly_crystallised": false, "strongest_bragg_peak_of_the_cations": 0.314, "mean_atom_of_the_channel_faces": {"bonds_to_insulator_anions": 2.0, "bonds_to_insulator_cations": 0.0, "bonds_along_the_face": 0.0, "share_with_under_four_bonds": 0.0}, "largest_force_left_ev_angstrom": 0.059, "quench_ps": 13.8, "structure_from_learned_potential": {"lattice_angstrom": [[10.88, 0.0, 0.0], [0.0, 10.88, 0.0], [0.0, 0.0, 31.386]], "sites_fractional": [["Si", 0.9695, 0.9805, 0.4327], ["Si", 0.2781, 0.269, 0.4359], ["Si", 0.0223, 0.521, 0.4307], ["Si", 0.2241, 0.7479, 0.4324], ["Si", 0.5166, 0.0113, 0.4373], ["Si", 0.7109, 0.2318, 0.4349], ["Si", 0.4823, 0.4881, 0.4351], ["Si", 0.7672, 0.769, 0.4366], ["Si", 0.131, 0.3721, 0.3918], ["Si", 0.3764, 0.121, 0.3926], ["Si", 0.1169, 0.8825, 0.3883], ["Si", 0.3745, 0.6335, 0.3934], ["Si", 0.6172, 0.377, 0.3899], ["Si", 0.862, 0.1262, 0.3921], ["Si", 0.6288, 0.8783, 0.3922], ["Si", 0.8705, 0.6249, 0.3911], ["Si", 0.9984, 0.2487, 0.3492], ["Si", 0.25, 0.0026, 0.3472], ["Si", 0.9965, 0.749, 0.3464], ["Si", 0.2523, 0.5028, 0.3479], ["Si", 0.497, 0.2471, 0.3468], ["Si", 0.7481, 0.0001, 0.3463], ["Si", 0.5024, 0.7522, 0.3486], ["Si", 0.7485, 0.4987, 0.3474], ["Si", 0.125, 0.125, 0.3033], ["Si", 0.375, 0.375, 0.3033], ["Si", 0.125, 0.625, 0.3033], ["Si", 0.375, 0.875, 0.3033], ["Si", 0.625, 0.125, 0.3033], ["Si", 0.875, 0.375, 0.3033], ["Si", 0.625, 0.625, 0.3033], ["Si", 0.875, 0.875, 0.3033], ["Si", 0.0, 0.0, 0.26], ["Si", 0.25, 0.25, 0.26], ["Si", 0.0, 0.5, 0.26], ["Si", 0.25, 0.75, 0.26], ["Si", 0.5, 0.0, 0.26], ["Si", 0.75, 0.25, 0.26], ["Si", 0.5, 0.5, 0.26], ["Si", 0.75, 0.75, 0.26], ["Si", 0.125, 0.375, 0.2166], ["Si", 0.375, 0.125, 0.2166], ["Si", 0.125, 0.875, 0.2166], ["Si", 0.375, 0.625, 0.2166], ["Si", 0.625, 0.375, 0.2166], ["Si", 0.875, 0.125, 0.2166], ["Si", 0.625, 0.875, 0.2166], ["Si", 0.875, 0.625, 0.2166], ["Si", 0.0, 0.25, 0.1733], ["Si", 0.25, 0.0, 0.1733], ["Si", 0.0, 0.75, 0.1733], ["Si", 0.25, 0.5, 0.1733], ["Si", 0.5, 0.25, 0.1733], ["Si", 0.75, 0.0, 0.1733], ["Si", 0.5, 0.75, 0.1733], ["Si", 0.75, 0.5, 0.1733], ["Si", 0.125, 0.125, 0.13], ["Si", 0.375, 0.375, 0.13], ["Si", 0.125, 0.625, 0.13], ["Si", 0.375, 0.875, 0.13], ["Si", 0.625, 0.125, 0.13], ["Si", 0.875, 0.375, 0.13], ["Si", 0.625, 0.625, 0.13], ["Si", 0.875, 0.875, 0.13], ["Si", 0.9984, 0.0014, 0.0864], ["Si", 0.2471, 0.2555, 0.0884], ["Si", 1.0, 0.5031, 0.0834], ["Si", 0.2499, 0.7496, 0.0855], ["Si", 0.5034, 0.998, 0.0868], ["Si", 0.7509, 0.25, 0.0856], ["Si", 0.5006, 0.5006, 0.0872], ["Si", 0.7564, 0.7464, 0.0857], ["Si", 0.1334, 0.3807, 0.0413], ["Si", 0.3759, 0.131, 0.0485], ["Si", 0.1254, 0.8788, 0.0431], ["Si", 0.3814, 0.6275, 0.0428], ["Si", 0.6289, 0.3806, 0.0433], ["Si", 0.8765, 0.1272, 0.041], ["Si", 0.6329, 0.8746, 0.0438], ["Si", 0.8818, 0.6309, 0.0366], ["Si", 0.0289, 0.2339, 0.0004], ["Si", 0.2362, 0.0295, 0.0056], ["Si", 0.993, 0.7825, 0.993], ["Si", 0.2829, 0.4845, 0.9978], ["Si", 0.4837, 0.2646, 0.0048], ["Si", 0.7715, 0.9766, 0.9986], ["Si", 0.5238, 0.7382, 0.0004], ["Si", 0.7268, 0.5259, 0.997], ["O", 0.6025, 0.9101, 0.8807], ["O", 0.9811, 0.4899, 0.4794], ["La", 0.1622, 0.3531, 0.6948], ["O", 0.1873, 0.5976, 0.6641], ["O", 0.6348, 0.8648, 0.568], ["La", 0.7716, 0.5032, 0.5175], ["Er", 0.7549, 0.8469, 0.6949], ["O", 0.0659, 0.7615, 0.9481], ["O", 0.6215, 0.4539, 0.7093], ["O", 0.0999, 0.3586, 0.6213], ["La", 0.2833, 0.1629, 0.8194], ["O", 0.6067, 0.1294, 0.4512], ["O", 0.1095, 0.0172, 0.7888], ["O", 0.4765, 0.5554, 0.8802], ["La", 0.8163, 0.3069, 0.7086], ["La", 0.701, 0.5531, 0.877], ["Er", 0.6454, 0.5933, 0.7617], ["Er", 0.6788, 0.0979, 0.6107], ["O", 0.7595, 0.4655, 0.9517], ["O", 0.2345, 0.2178, 0.4817], ["O", 0.1252, 0.6318, 0.4409], ["O", 0.7968, 0.9576, 0.8214], ["O", 0.9513, 0.4573, 0.8768], ["O", 0.3833, 0.37, 0.9863], ["O", 0.6008, 0.8867, 0.7341], ["O", 0.289, 0.0063, 0.5856], ["Er", 0.353, 0.6829, 0.9116], ["O", 0.983, 0.2884, 0.9555], ["La", 0.4913, 0.8299, 0.6256], ["O", 0.2219, 0.6498, 0.8603], ["O", 0.805, 0.9672, 0.6451], ["O", 0.8443, 0.4942, 0.6604], ["La", 0.0516, 0.7011, 0.5152], ["O", 0.0354, 0.8604, 0.8598], ["Er", 0.0841, 0.3056, 0.8906], ["O", 0.3347, 0.8723, 0.6825], ["O", 0.3826, 0.3766, 0.4499], ["O", 0.6785, 0.7022, 0.8189], ["O", 0.8744, 0.6454, 0.5583], ["La", 0.2052, 0.014, 0.5198], ["O", 0.7073, 0.0224, 0.9544], ["Er", 0.939, 0.4243, 0.804], ["O", 0.8383, 0.7242, 0.8834], ["La", 0.4434, 0.3408, 0.9057], ["Er", 0.466, 0.0295, 0.7184], ["Er", 0.4719, 0.9977, 0.9213], ["O", 0.4429, 0.1441, 0.8722], ["O", 0.0707, 0.2802, 0.8206], ["O", 0.6518, 0.3317, 0.8832], ["O", 0.9883, 0.4394, 0.735], ["La", 0.9825, 0.1485, 0.6235], ["O", 0.3191, 0.878, 0.8836], ["O", 0.2326, 0.8059, 0.48], ["La", 0.165, 0.8217, 0.6199], ["La", 0.5077, 0.3341, 0.5262], ["O", 0.0032, 0.6263, 0.8104], ["O", 0.3323, 0.3426, 0.5636], ["O", 0.2543, 0.5419, 0.9514], ["Er", 0.7936, 0.9265, 0.8941], ["O", 0.8403, 0.2352, 0.7856], ["O", 0.5423, 0.5279, 0.4803], ["O", 0.7267, 0.4574, 0.8049], ["O", 0.5352, 0.1828, 0.5713], ["Er", 0.3776, 0.1746, 0.6122], ["La", 0.3254, 0.5225, 0.6101], ["Er", 0.4545, 0.3371, 0.7223], ["La", 0.331, 0.5077, 0.8134], ["O", 0.6904, 0.7328, 0.6441], ["O", 0.6162, 0.4726, 0.5728], ["O", 0.5099, 0.0554, 0.6493], ["O", 0.7551, 0.2899, 0.4805], ["O", 0.6224, 0.6312, 0.9852], ["O", 0.1429, 0.1139, 0.8776], ["La", 0.1562, 0.0118, 0.7171], ["La", 0.2025, 0.8278, 0.8113], ["O", 0.3728, 0.9734, 0.7845], ["O", 0.1582, 0.77, 0.7409], ["O", 0.8168, 0.7105, 0.7426], ["O", 0.4697, 0.9404, 0.4794], ["O", 0.9702, 0.7293, 0.6394], ["O", 0.8846, 0.8614, 0.4491], ["Er", 0.1476, 0.9479, 0.9115], ["O", 0.4697, 0.7966, 0.9571], ["O", 0.4488, 0.3351, 0.7979], ["O", 0.3719, 0.3429, 0.6556], ["O", 0.1395, 0.5736, 0.5645], ["Er", 0.3316, 0.677, 0.7123], ["O", 0.4503, 0.6693, 0.7744], ["La", 0.5521, 0.8701, 0.8102], ["O", 0.2675, 0.3573, 0.8688], ["Er", 0.8364, 0.8351, 0.5914], ["O", 0.586, 0.187, 0.7389], ["O", 0.8305, 0.0572, 0.5655], ["O", 0.91, 0.3676, 0.553], ["Er", 0.532, 0.7799, 0.5184], ["O", 0.1244, 0.1206, 0.9877], ["Er", 0.0268, 0.6452, 0.8842], ["La", 0.7685, 0.2449, 0.9367], ["O", 0.3046, 0.1746, 0.7225], ["O", 0.4584, 0.6263, 0.6579], ["O", 0.7871, 0.2317, 0.643], ["Er", 0.9729, 0.5234, 0.6091], ["O", 0.4028, 0.7246, 0.57], ["O", 0.869, 0.1235, 0.8879], ["O", 0.0759, 0.1646, 0.5512], ["O", 0.7097, 0.7215, 0.4812], ["Er", 0.9562, 0.1022, 0.8226], ["La", 0.6433, 0.2432, 0.8123], ["Er", 0.8956, 0.1715, 0.5188], ["O", 0.3007, 0.4768, 0.7394], ["Er", 0.8662, 0.7716, 0.8105], ["O", 0.5307, 0.2001, 0.9608], ["Er", 0.6519, 0.5349, 0.6426], ["La", 0.1311, 0.3613, 0.5362], ["O", 0.0489, 0.8657, 0.5583], ["La", 0.0038, 0.6381, 0.7109], ["O", 0.0215, 0.1919, 0.6966], ["O", 0.2967, 0.9882, 0.9611], ["O", 0.0128, 0.0477, 0.476], ["O", 0.881, 0.8829, 0.979], ["O", 0.082, 0.979, 0.6511]]}, "structure_after_r2scan": {"lattice_angstrom": [[10.88, 0.0, 0.0], [0.0, 10.88, 0.0], [0.0, 0.0, 31.386]], "sites_fractional": [["Si", 0.967, 0.9794, 0.4333], ["Si", 0.2762, 0.2667, 0.436], ["Si", 0.0215, 0.5199, 0.4305], ["Si", 0.2223, 0.7469, 0.4326], ["Si", 0.5157, 0.0106, 0.4367], ["Si", 0.7117, 0.2292, 0.4347], ["Si", 0.4829, 0.4822, 0.4349], ["Si", 0.7654, 0.7678, 0.4364], ["Si", 0.1295, 0.3707, 0.392], ["Si", 0.3747, 0.1199, 0.3925], ["Si", 0.1161, 0.8823, 0.3888], ["Si", 0.3752, 0.6323, 0.3945], ["Si", 0.6175, 0.3744, 0.3896], ["Si", 0.862, 0.1247, 0.3919], ["Si", 0.6279, 0.877, 0.3919], ["Si", 0.8695, 0.6237, 0.3912], ["Si", 0.9979, 0.2478, 0.3488], ["Si", 0.249, 0.0014, 0.347], ["Si", 0.996, 0.7488, 0.3465], ["Si", 0.2522, 0.5023, 0.3483], ["Si", 0.4964, 0.2455, 0.3466], ["Si", 0.7474, 0.9993, 0.3461], ["Si", 0.5013, 0.7507, 0.3485], ["Si", 0.7479, 0.4978, 0.3471], ["Si", 0.125, 0.125, 0.3033], ["Si", 0.375, 0.375, 0.3033], ["Si", 0.125, 0.625, 0.3033], ["Si", 0.375, 0.875, 0.3033], ["Si", 0.625, 0.125, 0.3033], ["Si", 0.875, 0.375, 0.3033], ["Si", 0.625, 0.625, 0.3033], ["Si", 0.875, 0.875, 0.3033], ["Si", 0.0, 0.0, 0.26], ["Si", 0.25, 0.25, 0.26], ["Si", 0.0, 0.5, 0.26], ["Si", 0.25, 0.75, 0.26], ["Si", 0.5, 0.0, 0.26], ["Si", 0.75, 0.25, 0.26], ["Si", 0.5, 0.5, 0.26], ["Si", 0.75, 0.75, 0.26], ["Si", 0.125, 0.375, 0.2166], ["Si", 0.375, 0.125, 0.2166], ["Si", 0.125, 0.875, 0.2166], ["Si", 0.375, 0.625, 0.2166], ["Si", 0.625, 0.375, 0.2166], ["Si", 0.875, 0.125, 0.2166], ["Si", 0.625, 0.875, 0.2166], ["Si", 0.875, 0.625, 0.2166], ["Si", 0.0, 0.25, 0.1733], ["Si", 0.25, 0.0, 0.1733], ["Si", 0.0, 0.75, 0.1733], ["Si", 0.25, 0.5, 0.1733], ["Si", 0.5, 0.25, 0.1733], ["Si", 0.75, 0.0, 0.1733], ["Si", 0.5, 0.75, 0.1733], ["Si", 0.75, 0.5, 0.1733], ["Si", 0.125, 0.125, 0.13], ["Si", 0.375, 0.375, 0.13], ["Si", 0.125, 0.625, 0.13], ["Si", 0.375, 0.875, 0.13], ["Si", 0.625, 0.125, 0.13], ["Si", 0.875, 0.375, 0.13], ["Si", 0.625, 0.625, 0.13], ["Si", 0.875, 0.875, 0.13], ["Si", 0.9996, 0.9995, 0.0859], ["Si", 0.2481, 0.2538, 0.0878], ["Si", 0.0009, 0.5014, 0.0833], ["Si", 0.2506, 0.7483, 0.0854], ["Si", 0.5043, 0.9965, 0.0867], ["Si", 0.7518, 0.2486, 0.0854], ["Si", 0.5013, 0.4994, 0.0872], ["Si", 0.7563, 0.7456, 0.0851], ["Si", 0.132, 0.3779, 0.0403], ["Si", 0.3763, 0.1268, 0.0478], ["Si", 0.1262, 0.8756, 0.0421], ["Si", 0.3808, 0.6247, 0.0426], ["Si", 0.6283, 0.3777, 0.0431], ["Si", 0.8754, 0.1239, 0.0402], ["Si", 0.6304, 0.872, 0.0426], ["Si", 0.8813, 0.6272, 0.036], ["Si", 0.0279, 0.2296, 0.9993], ["Si", 0.237, 0.0259, 0.0043], ["Si", 0.993, 0.7779, 0.9924], ["Si", 0.2845, 0.4802, 0.9975], ["Si", 0.4846, 0.2604, 0.0044], ["Si", 0.7711, 0.9718, 0.9973], ["Si", 0.5227, 0.7331, 0.9991], ["Si", 0.7259, 0.5212, 0.9964], ["O", 0.6012, 0.9025, 0.8785], ["O", 0.979, 0.4898, 0.4792], ["La", 0.1621, 0.3404, 0.6934], ["O", 0.1943, 0.5992, 0.6653], ["O", 0.6394, 0.8666, 0.5697], ["La", 0.7669, 0.4992, 0.5164], ["Er", 0.7564, 0.8326, 0.6932], ["O", 0.0627, 0.755, 0.9469], ["O", 0.6192, 0.4459, 0.7086], ["O", 0.1062, 0.3671, 0.6203], ["La", 0.2834, 0.1528, 0.8192], ["O", 0.6065, 0.1279, 0.4505], ["O", 0.1061, 0.0048, 0.788], ["O", 0.4751, 0.5482, 0.8796], ["La", 0.813, 0.2969, 0.7062], ["La", 0.7017, 0.5448, 0.8758], ["Er", 0.6489, 0.584, 0.7601], ["Er", 0.6787, 0.0796, 0.6084], ["O", 0.7575, 0.4587, 0.9512], ["O", 0.234, 0.2141, 0.482], ["O", 0.1252, 0.6295, 0.4407], ["O", 0.8018, 0.9456, 0.8204], ["O", 0.9515, 0.4479, 0.8748], ["O", 0.3841, 0.3657, 0.9858], ["O", 0.6048, 0.8809, 0.731], ["O", 0.2788, 0.0122, 0.5876], ["Er", 0.3518, 0.6729, 0.9105], ["O", 0.9829, 0.2788, 0.9533], ["La", 0.492, 0.8204, 0.6265], ["O", 0.2215, 0.6402, 0.86], ["O", 0.8064, 0.9512, 0.6435], ["O", 0.8373, 0.4775, 0.6579], ["La", 0.0484, 0.6967, 0.5153], ["O", 0.0399, 0.8458, 0.8599], ["Er", 0.0816, 0.295, 0.8884], ["O", 0.3394, 0.8629, 0.6838], ["O", 0.3806, 0.3737, 0.4497], ["O", 0.6813, 0.6921, 0.8166], ["O", 0.8692, 0.6383, 0.5577], ["La", 0.2005, 0.0117, 0.5211], ["O", 0.7093, 0.0143, 0.9522], ["Er", 0.9376, 0.4128, 0.8029], ["O", 0.8391, 0.7181, 0.881], ["La", 0.4411, 0.3317, 0.9045], ["Er", 0.4724, 0.0246, 0.7169], ["Er", 0.4677, 0.9852, 0.9186], ["O", 0.4397, 0.133, 0.8719], ["O", 0.0665, 0.2695, 0.8201], ["O", 0.6492, 0.3254, 0.8813], ["O", 0.9877, 0.4291, 0.7346], ["La", 0.9801, 0.1168, 0.624], ["O", 0.3184, 0.8697, 0.8832], ["O", 0.2273, 0.806, 0.4803], ["La", 0.1614, 0.8021, 0.6201], ["La", 0.5081, 0.3248, 0.5265], ["O", 0.999, 0.6149, 0.8101], ["O", 0.3337, 0.3309, 0.5647], ["O", 0.2582, 0.5379, 0.9509], ["Er", 0.79, 0.9193, 0.8914], ["O", 0.8414, 0.2251, 0.7849], ["O", 0.5478, 0.5149, 0.48], ["O", 0.7286, 0.4489, 0.8021], ["O", 0.5372, 0.1717, 0.5712], ["Er", 0.3831, 0.1676, 0.6124], ["La", 0.3233, 0.5103, 0.6113], ["Er", 0.4537, 0.3296, 0.7221], ["La", 0.3297, 0.4991, 0.812], ["O", 0.6912, 0.7193, 0.6438], ["O", 0.6132, 0.4648, 0.5737], ["O", 0.511, 0.0458, 0.6485], ["O", 0.7562, 0.2845, 0.4808], ["O", 0.6232, 0.6277, 0.9841], ["O", 0.1361, 0.1017, 0.8769], ["La", 0.167, 0.9983, 0.7173], ["La", 0.2031, 0.8192, 0.8115], ["O", 0.3763, 0.9669, 0.7821], ["O", 0.1649, 0.7539, 0.7421], ["O", 0.818, 0.7017, 0.7414], ["O", 0.4705, 0.9421, 0.4799], ["O", 0.9651, 0.7089, 0.6383], ["O", 0.8827, 0.8596, 0.4494], ["Er", 0.1477, 0.9365, 0.9106], ["O", 0.4669, 0.7885, 0.9553], ["O", 0.4457, 0.325, 0.797], ["O", 0.3758, 0.3333, 0.6556], ["O", 0.1364, 0.5745, 0.5653], ["Er", 0.3352, 0.6689, 0.7121], ["O", 0.4552, 0.6583, 0.7731], ["La", 0.5527, 0.859, 0.8075], ["O", 0.263, 0.3466, 0.8681], ["Er", 0.8372, 0.8197, 0.5918], ["O", 0.586, 0.181, 0.7375], ["O", 0.8301, 0.0523, 0.5645], ["O", 0.9088, 0.3656, 0.5529], ["Er", 0.5369, 0.7901, 0.5196], ["O", 0.1267, 0.1192, 0.9873], ["Er", 0.026, 0.6372, 0.882], ["La", 0.7673, 0.2365, 0.9343], ["O", 0.3116, 0.1668, 0.7211], ["O", 0.4589, 0.6167, 0.6576], ["O", 0.7881, 0.2076, 0.6427], ["Er", 0.9633, 0.512, 0.607], ["O", 0.4084, 0.7298, 0.5683], ["O", 0.8628, 0.1144, 0.8844], ["O", 0.0695, 0.1605, 0.552], ["O", 0.7043, 0.7217, 0.4809], ["Er", 0.955, 0.0933, 0.8213], ["La", 0.6438, 0.2356, 0.8107], ["Er", 0.894, 0.1707, 0.52], ["O", 0.3024, 0.4678, 0.7382], ["Er", 0.8654, 0.7605, 0.8096], ["O", 0.5327, 0.1958, 0.9604], ["Er", 0.6478, 0.5249, 0.6422], ["La", 0.13, 0.3562, 0.5381], ["O", 0.0396, 0.8587, 0.5607], ["La", 0.0083, 0.6277, 0.7108], ["O", 0.0281, 0.1789, 0.6944], ["O", 0.2954, 0.9836, 0.9593], ["O", 0.0065, 0.048, 0.4769], ["O", 0.8816, 0.8781, 0.979], ["O", 0.0734, 0.9479, 0.6563]]}, "definitions": "The barrier for holes is the channel's valence edge less the insulator's, and that for electrons is the insulator's conduction edge less the channel's. By our own rule, the glass's valence edge passes over one filled level for every 20 anions, which in oxides usually puts it 0.2 to 0.7 eV under the highest, and with nitrogen can put it further. Its conduction edge passes over up to as many empty levels that are spread over fewer than ten atoms.", "run_times": ["r²SCAN and HSE06 on the channel's crystal in our DFT code (8 atoms): 26 s on 16 vCPUs (Intel Xeon).", "melt, quench and vibrations of the glass with PET-MAD, 6 runs (95 atoms): 1,149 to 1,726 s each on 4 vCPUs (AMD EPYC).", "r²SCAN relaxation of the glass in our DFT code, 6 runs (95 atoms): 202 to 546 s each on 16 vCPUs (AMD EPYC, Intel Xeon).", "levels of the glass in our DFT code, once with HSE06 and twice with dielectric-dependent PBE0, 6 runs (95 atoms): 272 to 396 s each on 16 vCPUs (AMD EPYC).", "melt and quench of the insulator on the channel with PET-MAD, 10 runs (209 atoms): 539 to 1,199 s each on 16 vCPUs (AMD EPYC, Intel Xeon).", "r²SCAN relaxation of the stack in our DFT code, 10 runs (209 atoms): 156 to 407 s each on 16 vCPUs (AMD EPYC, Intel Xeon)."]}